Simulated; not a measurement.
{"step": "cyclo[C(CH3)CH2CH2CH2CH]* → cyclo[C(CH3)CH2CH2CHCH]* + H*", "face": "Ir(111)", "about": "Part of a network of reactions for the thermal atomic layer deposition of Ir on itself. The slab was cut from the crystal at rev-vdW-DF2's lattice (a = 3.859 Å), and is 11.1 Å thick, with its lowest 67% of atoms held. In rev-vdW-DF2's tests of this slab with Cl, CO and an adatom, a finer k-mesh than the energies' moved an energy of adsorption by up to 0.02 eV (1.0%), a wider cell (where the site was the same) by 0.05 eV (2.3%), and more held layers by 0.06 eV (2.9%), where the percentages are of those energies' mean size.", "method": "Plane-wave PAW DFT in our DFT code. rev-vdW-DF2 made the structures and vibrations, from starts that learned potentials proposed, and r²SCAN+rVV10, optB88-vdW and RPBE are single points on those structures. optB88-vdW is close kin to rev-vdW-DF2, so their agreement shows little, and RPBE has no dispersion, so it binds large fragments too weakly. A star marks what is adsorbed. Each fragment is alone in its cell on a clean face, where a film that grows is crowded and rough. Energies are electronic, with no zero-point energy unless they say so. The slab is Ir96, with its lowest 64 atoms held, in a cell of 1.03 nm² by 30 Å, with a dipole correction. Its k-mesh is 2×2 shifted for structures and 3×3 shifted for energies, which are extrapolated from a Gaussian smearing of 0.2 eV. Each energy had a search for lower electronic states. rev-vdW-DF2's also tested for a magnet, and the other methods have spin only where it found one. Wavenumbers are with the slab held still, so by the reduced mass the stretch of a bond to one of its atoms is too low, by up to about half where that atom is much the lighter. Reactants and products are each at their lowest found, and apart, from runs that aren't among those timed here. Free molecules and solids were relaxed in rev-vdW-DF2 too, in cells and meshes of their own, and each method has one cutoff for them and the slab. Atoms count as bonded within 1.22 times the sum of their covalent radii plus 0.1 Å, and hollows of different stacking aren't told apart.", "search": "The learned potential PET-MAD began 18 scans and 40 guesses with the bonds half made, and refined the lowest, which it also tried at 24 other places. DFT tried 3 of the lowest paths, and a lower one may exist. Moves between sites and conformers are taken to be faster than the step. One calculator jumped between all these structures, which is the likely cause of any warning on its trajectory's energy.", "known_errors": ["Against 15 barriers of small molecules on Ru, Rh, Ir and NiAl, derived from measurements (three are those of functionals that match molecular beams, one of them RPBE), the mean absolute error was 0.41 eV (46% of the mean size) in rev-vdW-DF2, 0.50 (55%) in r²SCAN+rVV10, 0.35 (39%) in optB88-vdW and 0.16 (18%) in RPBE. On average rev-vdW-DF2 put the 7 from the gas 0.56 eV (77%) too low, the 5 splittings on the surface 0.29 eV (31%) too low and the 3 recombinations 0.28 eV (22%) too high. In rev-vdW-DF2, 29 differences between them of over 0.2 eV (0.87 on average) were 58% off, and 86% had the right sign. So rev-vdW-DF2 missed our pass mark (0.2 eV and 25%, with differences under 50% off and 85% right in sign). RPBE met it. Trends between faces are barely tested. No measured case had a halogen, a precursor or a large ligand, or was on Mo or a silicide.", "A random 162 steps were searched again on PET-MAD alone, about three times as hard and from another seed. In rev-vdW-DF2 its top was over 0.1 eV lower (about 14% of a typical barrier) in 24, and that much higher in 11. Only 10 of the lower ones were converged saddles that lead to the products, and those were at most 0.5 eV lower.", "As a test of the program alone, VASP made r²SCAN+rVV10 single points on the same structures for 1099 steps of smaller fragments without spin. Its barriers differed from our DFT code's by a mean 0.004 eV (0.6% of their mean size), and by at most 0.03."], "outcome": "The top is a saddle that was converged on DFT's forces, with a negative curvature along its mode. DFT relaxations from its two sides gave the structures before and after it. Those could stop at 0.05 eV/Å, so either may be a shelf and no true minimum.", "top_above_the_reactants_eV": {"rev-vdW-DF2": 0.44, "r²SCAN+rVV10": 0.41, "optB88-vdW": 0.55, "RPBE": 0.55, "range": "0.14 eV, 29% of their mean size (0.14 eV without RPBE)"}, "top_above_the_free_molecule_eV": {"rev-vdW-DF2": -0.99, "r²SCAN+rVV10": -1.34, "optB88-vdW": -0.86, "RPBE": 0.76, "range": "2.10 eV, 213% of their mean size (0.48 eV without RPBE)", "signs": "differ, but only by RPBE's"}, "reaction_energy_eV": {"rev-vdW-DF2": -0.31, "r²SCAN+rVV10": -0.42, "optB88-vdW": -0.24, "RPBE": -0.23, "range": "0.19 eV, 63% of their mean size (0.18 eV without RPBE)", "signs": "agree"}, "rates": {"about": "By transition-state theory, at kT/h over the highest in free energy of the top and the two sides, with no tunnelling, diffusion or count of equivalent paths. Where two fragments meet, a constant is per site, and is to be multiplied by both coverages. The adsorbate's atoms vibrate harmonically on a rigid slab, with imaginary modes and those under 50 cm⁻¹ raised to that, which understates the entropy of what is loosely bound.", "°C": [200, 300, 400], "forward": {"rev-vdW-DF2_zero_point_change_to_the_top_eV": -0.13, "rev-vdW-DF2_prefactor_over_the_top_at_300_°C_per_s": "8.0e+12", "log10_rate_constant_per_s": {"rev-vdW-DF2": [9.5, 10.2, 10.7], "r²SCAN+rVV10": [9.8, 10.4, 10.9], "optB88-vdW": [8.3, 9.2, 9.8], "RPBE": [8.3, 9.2, 9.8], "range": [1.5, 1.2, 1.1], "range_without_RPBE": [1.5, 1.2, 1.1]}}, "backward": {"rev-vdW-DF2_zero_point_change_to_the_top_eV": -0.02, "rev-vdW-DF2_prefactor_over_the_top_at_300_°C_per_s": "3.2e+12", "log10_rate_constant_per_s": {"rev-vdW-DF2": [4.7, 6.0, 7.0], "r²SCAN+rVV10": [3.8, 5.3, 6.4], "optB88-vdW": [4.3, 5.7, 6.7], "RPBE": [4.4, 5.8, 6.8], "range": [0.9, 0.7, 0.6], "range_without_RPBE": [0.9, 0.7, 0.6]}}, "from_the_gas": {"about": "Of an ideal gas that is trapped at every collision, and then either leaves or takes this step, on 15 sites a nm².", "collisions_per_site_and_s_at_10_Pa": [8900.0, 8100.0, 7500.0], "log10_chance_per_collision": {"rev-vdW-DF2": [0.0, 0.0, 0.0], "r²SCAN+rVV10": [0.0, 0.0, 0.0], "optB88-vdW": [0.0, 0.0, 0.0], "RPBE": [-12.7, -11.4, -10.4], "range": [12.7, 11.4, 10.4], "range_without_RPBE": [0.0, 0.0, 0.0]}}}, "in_rev-vdW-DF2": {"apart": {"cyclo[C(CH3)CH2CH2CH2CH]*": "C to 1 Ir (×2)", "cyclo[C(CH3)CH2CH2CHCH]*": "C to 1 Ir (×3)", "H*": "H to 1 Ir"}, "along_the_path": {"before": {"eV_against_the_top_on_the_structures_mesh": -0.31, "parting_C8–H10_Å": 1.14, "bonded": "C to 1 Ir (×2)"}, "top": {"eV_against_the_top_on_the_structures_mesh": 0.0, "parting_C8–H10_Å": 1.5, "bonded": "C to 1 Ir (×3); H to 1 Ir"}, "after": {"eV_against_the_top_on_the_structures_mesh": -0.54, "parting_C8–H10_Å": 2.49, "bonded": "C to 1 Ir (×3); H to 3 Ir"}}, "at_the_top": {"bonds_to_the_slab_Å": {"C5–Ir(s)": [2.15], "C6–Ir(s)": [2.15], "C8–Ir(s)": [2.31], "H10–Ir(s)": [1.63]}, "own_bonds_Å": {"C1–C5": 1.52, "C5–C6": 1.52, "C6–C8": 1.51, "C8–C11": 1.53, "C5–C14": 1.55, "C11–C14": 1.53}, "bader_charge_e": -0.03, "bader_charges_e": {"C1": 0.02, "C5": -0.07, "C6": -0.09, "C8": -0.09, "C11": 0.04, "C14": 0.02}, "work_function_eV": {"clean": 5.75, "with_it": 4.63}, "d_band_centre_of_the_bonded_atoms_when_clean_eV": -2.13, "largest_move_of_a_slab_atom_Å": 0.13, "wavenumbers_cm-1": "691i 80 112 133 192 220 240 312 331 366 411 452 561 650 670 768 805 872 893 919 928 975 1002 1028 1067 1095 1121 1150 1180 1191 1226 1272 1281 1343 1383 1409 1412 1428 2060 2803 2851 2873 2895 2918 2959 2978 2982 2998", "structure_Å": "C1 0.00 0.00 2.85; H2 -0.30 -0.95 2.36; H3 0.22 -0.24 3.91; H4 -0.87 0.68 2.81; C5 1.23 0.61 2.20; C6 2.39 -0.36 2.06; H7 2.33 -1.27 2.70; C8 3.63 0.46 2.34; H9 4.51 -0.14 2.61; H10 4.44 1.47 1.58; C11 3.19 1.49 3.38; H12 3.20 0.98 4.36; H13 3.86 2.37 3.46; C14 1.75 1.85 2.98; H15 1.73 2.77 2.37; H16 1.12 2.05 3.86; Ir(s) 1.00 1.07 0.11; Ir(s) 2.42 -1.26 0.11; Ir(s) 3.81 1.08 0.12"}}, "notes": ["In RPBE the reactant lies above the free molecule at this structure, so that method's rates here mean little.", "No barrier was sought between the gas and its adsorbed state."], "run_times": ["a search for a fragment's poses with the learned potential PET-MAD (112 atoms): 289 s on 16 vCPUs (AMD EPYC).", "a search for a step's saddles with the learned potential PET-MAD (112 atoms): 764 s on 16 vCPUs (AMD EPYC).", "rev-vdW-DF2 search for a saddle and its ends in our DFT code, with the learned potential PET-MAD choosing the steps (112 atoms): 1,021 s on 16 vCPUs (AMD EPYC).", "rev-vdW-DF2 relaxation of a slab in our DFT code (96 atoms): 58 s on 16 vCPUs (AMD EPYC).", "rev-vdW-DF2 single point on a slab in our DFT code, with a search for lower electronic states, 3 runs (96 to 112 atoms): 37 to 473 s each on 16 vCPUs (AMD EPYC).", "r²SCAN+rVV10 single point on a slab in our DFT code, with a search for lower electronic states, 2 runs (96 to 112 atoms): 250 to 276 s each on 16 vCPUs (AMD EPYC).", "optB88-vdW single point on a slab in our DFT code, with a search for lower electronic states, 2 runs (96 to 112 atoms): 70 to 90 s each on 16 vCPUs (AMD EPYC).", "RPBE single point on a slab in our DFT code, with a search for lower electronic states, 2 runs (96 to 112 atoms): 50 to 52 s each on 16 vCPUs (AMD EPYC).", "rev-vdW-DF2 force constants of an adsorbate by finite differences in our DFT code, 3 runs (112 atoms): 608 to 878 s each on 16 vCPUs (AMD EPYC)."]}